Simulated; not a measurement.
{"formula": "CeZnSn", "space_group": "P6_3/mmc", "property": "magnetic ground state among collinear orders", "method": {"name": "r²SCAN", "program": "dft", "known_error": "On compounds of Ce, Yb and the actinides in our tests, it told rightly whether a magnet has a net moment or is an antiferromagnet in 29 of 41, and gave moments to 30 of 43 that have no magnetic order."}, "notes": ["The moments are spins alone, and a site's is that within a sphere whose radius is about 0.4 of its atom's shortest bond.", "A label such as Ce1 counts that element's sites, in the structure's order.", "The values with spin–orbit coupling rest on a further run, with no atom moved and the spins started along c. All the others leave it out. A small change in Ce's spin doesn't show that the coupling matters little.", "r²SCAN leaves the 4f electron of trivalent Ce at the Fermi level, which can make an insulator a metal. A partly filled 4f shell has several states in r²SCAN, and a calculation can end in one that is up to 0.1 eV per atom above the lowest.", "r²SCAN can give a metal moments that are too large, or that the real one lacks, and can choose the wrong order.", "The moment on Ce is the spin alone, without the orbital moment, which opposes the spin and is usually larger."], "caution": "Some of these results are doubtful; see the notes after them.", "values": {"magnetic_order": "antiferromagnetic", "kind_of_order_is_decided_in_this_method": false, "net_moment_μB_per_formula_unit": 0.0, "site_moments_μB": {"Ce1": [1.09, -1.09], "Ce2": [0.99, -0.99]}, "with_spin_orbit": {"sizes_of_spin_moments_μB": {"Ce": 1.02}}, "without_it_on_the_same_k_points": {"sizes_of_spin_moments_μB": {"Ce": 1.04}}, "list_of_orders_from_another_structure_or_filling": [{"order": "the ground state's order (spins opposed in half of the Ce1–Ce2 pairs at 4.25 Å and 2/3 of the Ce1–Ce1 pairs at 4.55 Å)", "energy_meV_per_magnetic_atom": -44}, {"order": "spins opposed in half of the Ce1–Ce2 pairs at 4.25 Å and none of the Ce1–Ce1 pairs at 4.55 Å", "energy_meV_per_magnetic_atom": -42}, {"order": "spins opposed in none of the Ce1–Ce2 pairs at 4.25 Å and 2/3 of the Ce1–Ce1 pairs at 4.55 Å", "energy_meV_per_magnetic_atom": -2.6}, {"order": "parallel spins", "energy_meV_per_magnetic_atom": 0}, {"order": "spins opposed in all of the Ce1–Ce2 pairs at 4.25 Å and none of the Ce1–Ce1 pairs at 4.55 Å", "energy_meV_per_magnetic_atom": 3.7}]}, "structure": {"cell": {"a": 4.561, "c": 16.997}, "sites": [["Ce", "2a", 0, 0, 0], ["Ce", "2b", 0, 0, 0.25], ["Zn", "4f", "1/3", "2/3", 0.1582], ["Sn", "4f", "1/3", "2/3", 0.6173]], "relaxed_in": "r²SCAN", "starting_structure": "a calculated one from the Materials Project"}, "ground_state": {"method": "r²SCAN", "program": "dft", "energy_above_hull_meV_per_atom": 0}, "notes_on_the_results": {"notes": ["By their coarse meshes of k-points, the list's energies can be several meV off.", "The magnetic order is undecided, since the lowest states are too close to rank with confidence. One of them has a net moment of 1.0 μB per formula unit, and the values are for another. Spins are opposed in half of the Ce1–Ce2 pairs at 4.25 Å and in 2/3 of the Ce1–Ce1 pairs at 4.56 Å. The spins form (102) layers 1.8 Å apart, two up and two down.", "This is the lowest state found from seven collinear starts. The list's distances and energies, per Ce, are from rougher runs with fewer k-points, on the structure to which parallel spins first relaxed. With the two compared states relaxed and with the full k-points, this state lies 2.4 meV per Ce below parallel spins. The list leaves out further states, from +5.4 up.", "Parallel spins gain 43 meV per Ce by a distortion that changes the crystal's symmetry, to which an opposed order led, and the comparison allows for that. Much of that gain may come from another filling of the f orbitals, and not from the atoms' moves.", "In its magnetic order, a distortion shifts atoms by up to 0.01 Å, which is averaged out in the structure that is given.", "The list is from before parallel spins gained 43 meV per Ce, so its differences hold much of that gain, and aren't couplings of the spins."]}}